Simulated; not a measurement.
{"formula": "MnZrV2O6", "space_group": "P1", "property": "magnetic ordering temperature, exchange couplings and magnons", "method": {"name": "r²SCAN linear response, with a classical Monte Carlo", "program": "The DFT code and UppASD 6.0.2"}, "notes": ["The spins are turned slightly, with all the electrons free to relax, and the energy is mapped on E = −Σ J e·e over pairs of unit vectors, so a positive J favours parallel spins.", "In a ferrimagnet the Curie–Weiss temperature describes only the susceptibility far above the transition, and says little about the transition itself.", "The response leaves out the U with which the crystal was relaxed.", "The Curie–Weiss temperature is much rougher than an ordering temperature, and can have the wrong sign where couplings compete.", "A coupling's neighbours are the number of such pairs that an atom of its first site has, on average.", "An element's sites are numbered as they come in the structure.", "The remaining notes are on the crystal's structure and ground state.", "In our tests on oxides, the gap in r²SCAN with a U missed measured ones by 0.5 eV on average, and was about as often too wide as too narrow.", "r²SCAN+U can choose the wrong magnetic order, or give one to a crystal that really has none."], "values": {"curie_temperature_K": 163, "mean_field_temperature_K": 231, "curie_weiss_temperature_K": -130, "model_keeps_the_order": true, "magnon_bandwidth_meV": 103, "spin_wave_stiffness_meV_Å2": 616, "exchange_stiffness_pJ_per_m": 2.2, "mean_spins_with_what_they_induce_μB": {"Mn": 4.9, "V1": 1.99, "V2": 1.91}, "chief_couplings": [{"pair": "Mn–V2", "distance_Å": 3.0, "neighbours": 1, "spins": "opposed", "J_meV": -9.1}, {"pair": "Mn–V2", "distance_Å": 3.41, "neighbours": 1, "spins": "opposed", "J_meV": -2.0}, {"pair": "Mn–V2", "distance_Å": 3.44, "neighbours": 1, "spins": "opposed", "J_meV": -7.1}, {"pair": "Mn–V2", "distance_Å": 3.5, "neighbours": 1, "spins": "opposed", "J_meV": -11.2}, {"pair": "Mn–V1", "distance_Å": 3.07, "neighbours": 1, "spins": "opposed", "J_meV": -14.5}, {"pair": "Mn–V1", "distance_Å": 3.1, "neighbours": 1, "spins": "opposed", "J_meV": -1.6}, {"pair": "Mn–V1", "distance_Å": 3.12, "neighbours": 1, "spins": "opposed", "J_meV": -11.2}, {"pair": "V1–V2", "distance_Å": 3.76, "neighbours": 1, "spins": "parallel", "J_meV": 14.6}, {"pair": "V1–V2", "distance_Å": 3.8, "neighbours": 1, "spins": "parallel", "J_meV": 7.7}, {"pair": "V1–V2", "distance_Å": 3.85, "neighbours": 1, "spins": "parallel", "J_meV": 7.9}, {"pair": "V1–V2", "distance_Å": 3.85, "neighbours": 1, "spins": "parallel", "J_meV": -3.5}]}, "structure": {"cell": {"a": 5.226, "b": 5.243, "c": 5.515, "alpha": 89.34, "beta": 117.98, "gamma": 119.82}, "sites": [["Mn", "1a", 0, 0, 0], ["Zr", "1a", 0.9984, 0.4945, 0.4847], ["V", "1a", 0.576, 0.2864, 0.8586], ["V", "1a", 0.5754, 0.7887, 0.356], ["O", "1a", 0.069, 0.4101, 0.1448], ["O", "1a", 0.0877, 0.1742, 0.6431], ["O", "1a", 0.4684, 0.8943, 0.6377], ["O", "1a", 0.4918, 0.0703, 0.1499], ["O", "1a", 0.7345, 0.5561, 0.6367], ["O", "1a", 0.7364, 0.6625, 0.1548]], "relaxed_in": "r²SCAN+U (U = 1.7 eV on Mn and 1 eV on V)", "starting_structure": "a calculated one from the Alexandria database"}, "ground_state": {"method": "r²SCAN+U", "program": "dft", "energy_above_hull_meV_per_atom": 82, "magnetic_order": "ferrimagnetic"}, "notes_on_the_results": {"notes": ["In this calculation it is an insulator.", "All of one atom's couplings add up to: Mn +53.8, V1 +62.5, V2 +62.1 meV. In such a sum each counts as positive where it favours this order. The model fades them out between 7 and 14 Å, and each sum is of the faded ones, though the chief couplings are given whole. Couplings that aren't listed change these sums markedly. In the model, parallel spins lie 40 meV per spin above this order, with the structure held.", "In the model this order is stable against every small turn, so no spiral, canting or other order lies lower.", "The magnons are from linear spin-wave theory without anisotropy. Their stiffness is the geometric mean of three principal values that run from 440 to 970 meV Å².", "The response is on a k-mesh of 294 points, with a smearing of 0.05 eV.", "With the same couplings, quantum spins that all had one S would have mean-field and Curie–Weiss temperatures (S + 1)/S times as large as these classical ones. But the model's moments differ in size, and if the real spins do too, no such factor holds.", "For Cr, Mn, Fe and Ni, r²SCAN's couplings are usually too strong (judging by Alaei et al., arXiv:2504.15764). Classical spins order too low, which partly hides that in the temperature."]}, "run_times": {"this_property": ["r²SCAN single point (10 atoms, 5×5×5 k-mesh, spin-polarised, light settings): 42 s on 4 vCPUs (AMD EPYC).", "r²SCAN single point with exchange couplings (10 atoms, 294 k-points, spin-polarised): 4.6 min on 16 vCPUs (Intel Xeon).", "UppASD, classical Heisenberg Monte Carlo temperature scan with the model's ground state and spin waves (3 spins and 461 couplings per cell, supercells of some thousands of spins): 2.8 min on 2 vCPUs (AMD EPYC).", "Together these used 81 vCPU-minutes."]}}